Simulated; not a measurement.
{"formula": "InZrTaO6", "space_group": "P-31c", "property": "spin–orbit splittings at the band edges", "method": {"name": "r²SCAN with spin–orbit coupling", "program": "dft", "known_error": "In our tests on 11 semiconductors with no atom heavier than tellurium, r²SCAN's split-off energies were typically 5% under the measured ones (in Carrier and Wei, arXiv:cond-mat/0403409), while its gaps are usually too narrow, and its spin splittings have had only one test against measurement (Sakano et al., arXiv:1205.3005)."}, "notes": ["The bands, and so the gap, were made self-consistent with spin–orbit coupling, with no atom moved.", "The crystal has an inversion, which with time reversal keeps every level twofold, so no band's spins are split.", "The remaining notes are on the crystal's structure and ground state.", "In a wide-gap oxide of Ti, V, Nb, Ta, Mo or W, the gap in r²SCAN is typically 0 to 15% below the measured edge of absorption, by our tests."], "structure": {"cell": {"a": 5.332, "c": 9.08}, "sites": [["In", "2b", 0, 0, 0], ["Zr", "2c", "1/3", "2/3", 0.25], ["Ta", "2d", "2/3", "1/3", 0.25], ["O", "12i", 0.0154, 0.3545, 0.6329]], "relaxed_in": "r²SCAN", "starting_structure": "a calculated one from the Alexandria database"}, "values": {"r²SCAN_gap_without_the_coupling_eV": 3.51, "r²SCAN_gap_with_the_coupling_eV": 3.51, "valence_top_at": "Γ", "conduction_bottom_at": "H", "valence_spin_splitting_meV": 0, "valence_spin_splitting_coefficient_α_eV_Å": 0, "conduction_spin_splitting_meV": 0, "conduction_spin_splitting_coefficient_α_eV_Å": 0}, "ground_state": {"method": "r²SCAN", "program": "dft", "energy_above_hull_meV_per_atom": 106, "magnetic_order": "none"}, "notes_on_the_results": {"notes": ["Without the coupling, the valence edge at Γ has three levels within 96 meV. With it, the second pair of levels there lies 91 meV lower than the first, and the third 100 meV lower. The closest fit to one threefold level has a split-off energy of 13 meV. That doesn't count as a value, since unrelated levels can fit so small an energy by chance.", "Without the coupling, the conduction edge isn't a threefold level that lies clear of the other bands, so it gets no split-off energy."]}, "run_times": {"this_property": ["r²SCAN+SOC single point with band energies (18 atoms, 48 k-points, with a search for the band edges over many further k-points): 21 s on 16 vCPUs (Intel Xeon)."]}}